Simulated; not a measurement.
{"formula": "Ca2DyUO6", "space_group": "R3", "property": "effective masses", "method": {"name": "r²SCAN+U without spin–orbit coupling or phonons, as the bare bands' conductivity masses, averaged over each edge's carriers at 300 K", "program": "Our DFT code and BoltzTraP2 26.3.1"}, "notes": ["A carrier's mass is the harmonic mean over directions.", "The distance to the next band is the least at one k-point, among the states within 0.1 eV of the edge.", "A density-of-states mass is that of one band with both spins which would hold as many carriers.", "Real 4f levels, which are left out, can lie within the gap, and then take the place of a band edge.", "The moments are held in their order, which a real crystal may have lost at 300 K. Another order, even of nearly the same energy, can halve or double a heavy mass.", "Values are capped at 50 mₑ. A heavier mass is only rough, and the interpolation's noise can make it far too light.", "These masses can depend strongly on the U, and with the same U two codes differed by a quarter in one of our tests. Real carriers in such a crystal may hop as small polarons, which are left out.", "In reality an actinide's 5f bands are much changed by spin–orbit coupling and by correlation, which are left out, so the figures for any edge that is made of them are only a rough guide.", "Coordinates of k are in the reciprocal axes of the conventional cell.", "The remaining notes are on the crystal's structure and ground state.", "Dy is calculated as trivalent, with its 4f electrons held in the core, so their moment and levels are left out. Its PAW file is pslibrary's, regenerated with an added f projector that was set by agreement with VASP.", "The ground state's moments on uranium are the spins alone, without the orbital moments that spin–orbit coupling brings. The real moments on uranium, and their order, may be quite different, or they may vanish.", "The ground state's band edges weren't searched for again with spin–orbit coupling, so its gap with that may be too wide. VASP's runs for spin–orbit coupling didn't start from the ground state's filling of the orbitals, and with a U they may have ended in others.", "In our tests on UO₂, CeO₂ and CeF₃, the gap in r²SCAN+U was about 1 to 3 eV too narrow (against the measured gaps in Chen and Kaltsoyannis, J. Phys. Chem. C 126, 11426, 2022; Lukens et al., Chemical Science, 2023; and Itoh et al., Journal of Luminescence, 2009).", "With spin–orbit coupling a gap in r²SCAN+U is usually too narrow, so it needn't be nearer the real one than the gap without.", "The ground state's values with spin–orbit coupling are our DFT code's without it, plus the changes that VASP finds in r²SCAN+U, since our DFT code can't add it with our PAW files that hold 4f electrons in the core.", "r²SCAN+U can choose the wrong magnetic order, or give one to a crystal that really has none."], "caution": "Some of these results are doubtful; see the notes after them.", "structure": {"cell": {"a": 5.826, "c": 14.972}, "sites": [["Ca", "3a", 0, 0, 0], ["Ca", "3a", 0, 0, 0.4963], ["Dy", "3a", 0, 0, 0.2186], ["U", "3a", 0, 0, 0.7141], ["O", "9b", 0.0563, 0.3489, 0.7834], ["O", "9b", 0.0631, 0.6956, 0.2873]], "relaxed_in": "r²SCAN+U (U = 1 eV on uranium)", "starting_structure": "a calculated one from the Alexandria database"}, "values": {"electron_mass_mₑ": 6.7, "electron_masses_by_direction_mₑ": {"in the ab plane": 7.3, "along c": 5.8}, "electron_density_of_states_mass_mₑ": 7.7, "effective_density_of_conduction_states_at_300_K_per_cm3": 5.4e+20, "conduction_bottom_at": "near k = (0, 0, 1.16)", "distance_to_the_next_conduction_band_of_its_spin_eV": 0.0, "distance_to_the_conduction_bottom_of_the_other_spin_eV": 0.2, "hole_mass_mₑ": "over 50", "hole_masses_by_direction_mₑ": {"in the ab plane": "over 50", "along c": "over 50"}, "hole_density_of_states_mass_mₑ": 38, "effective_density_of_valence_states_at_300_K_per_cm3": 5.8e+21, "valence_top_at": "near k = (0, 0, 1.16)", "distance_to_the_next_valence_band_of_its_spin_eV": 1.36, "distance_to_the_valence_top_of_the_other_spin_eV": 1.27}, "ground_state": {"method": "r²SCAN+U", "program": "our DFT code", "energy_above_hull_meV_per_atom": 2, "magnetic_order_without_4f_moments": "ferromagnetic", "kind_of_order_is_decided_in_this_method": false}, "notes_on_the_results": {"notes": ["Holes, whose edge lies at a point near k = (0, 0, 1.16): 3400 mₑ in the ab plane and 1900 along c, with a harmonic mean of 2700. Their density-of-states mass, that of one band with both spins which would hold as many carriers as all their valleys do, is 37.8 mₑ. At the edge's own wavevector, the next band of its spin lies 1.50 eV lower. Among the states within 0.1 eV of the edge, that vertical distance falls to about 1.36 eV. The other spin's edge lies about 1.27 eV lower.", "The remaining notes are on the crystal's structure and ground state.", "The magnetic order is undecided, since the lowest states are too close to rank with confidence.", "The gap depends on the order: in r²SCAN+U and on the same k-points, another state, with opposed spins and no net moment, has a gap that is 0.09 eV wider."], "on_the_method": {"known_error": "We have no test on magnets or on bands as narrow as its electrons' and holes', whose masses depend strongly on the functional and the U, and whose real carriers often hop as small polarons."}}, "run_times": {"this_property": ["Our DFT code, r²SCAN+U single point with band energies, 7 runs (10 atoms, 392 k-points, spin-polarised): from 21 s (bands at 60 k-points) to 2.0 min (bands at 320 k-points) on 16 vCPUs (Intel Xeon), summing to 6.0 min.", "BoltzTraP2, band interpolation and Boltzmann transport (10 atoms, 10 bands, 377 irreducible k-points): 35 s on 4 vCPUs (AMD EPYC).", "Together these used 99 vCPU-minutes."]}}